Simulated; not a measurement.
{"formula": "CoCr2O4", "space_group": "Fd-3m", "property": "relaxed structure and ground state", "method": {"name": "PBE+U (U = 3.32 eV on Co and 2.8 eV on Cr)", "program": "dft", "in_general": "The crystal is relaxed with density functional theory in a plane-wave PAW code, using PBE+U, with spin. That is PBE, a GGA functional, with Dudarev's U of 2.4 eV on V, 2.8 eV on Cr, 3.9 eV on Mn, 3.5 eV on Fe, 3.32 eV on Co, 6.2 eV on Ni, 4.38 eV on Mo and 6.2 eV on W. DFT starts from a learned potential's guess (PET-MAD or PET-OMat) where that lies near the starting structure, and from the starting structure too where the guess goes far. A few collinear magnetic orders are tried wherever a moment survives, and the relaxation keeps the starting symmetry unless such an order, or an order of the orbitals, lowers it. All this is at 0 K, for perfectly ordered crystals, without zero-point energy, spin–orbit coupling or long-range dispersion forces. Each U acts on the metal's d orbitals, made orthogonal to its neighbours' orbitals. The values are those that Wang et al. use (2021, Sci. Rep. 11, 15496), but we refitted V's, Cr's and Fe's to measured enthalpies, since theirs act on other orbitals and are too strong on these. With a U the d electrons can settle in several states. So where a magnetic ion's electrons have a choice of orbitals, or a magnet has little or no gap, the DFT code searches for the lowest state within the cell. Where its orbitals have less symmetry than the crystal, the atoms are free to follow.", "caveats": ["The reference energies of O₂, F₂, Cl₂ and each metal with a U, and most values of U, were fitted to measured formation enthalpies, which may have included this crystal's."]}, "caution": "Some of these results are doubtful; see the notes after them.", "values": {"volume_Å3_per_atom": 10.73, "density_g_per_cm3": 5.02, "formation_energy_eV_per_atom": -2.106, "band_gap_eV": 2.38, "least_direct_gap_eV": 2.41, "magnetic_order": "ferrimagnetic", "net_spin_moment_μB_per_formula_unit": 3.0, "largest_atomic_spin_moment_μB": 2.47}, "structure": {"origin_choice": 2, "cell": {"a": 8.438}, "sites": [["Co", "8a", 0.125, 0.125, 0.125], ["Cr", "16d", 0.5, 0.5, 0.5], ["O", "32e", 0.2621, 0.2621, 0.2621]], "relaxed_in": "PBE+U (U = 3.32 eV on Co and 2.8 eV on Cr)", "starting_structure": "a measured one from the Crystallography Open Database", "before_relaxation": {"space_group": "Fd-3m", "origin_choice": 2, "cell": {"a": 8.335}, "sites": [["Co", "8a", 0.125, 0.125, 0.125], ["Cr", "16d", 0.5, 0.5, 0.5], ["O", "32e", 0.261, 0.261, 0.261]]}}, "measured": ["Measured at an unlisted temperature: a = 8.335 Å (Polyhedron, 1986; COD 9013147). The relaxed volume is 3.8% larger. In the measured cell, the relaxed fractional coordinates put every atom within 0.02 Å of its measured place."], "notes_on_the_results": {"notes": ["Relaxed CoCr₂O₄: space group Fd-3m, 14 atoms in the primitive cell, 10.73 Å³ per atom, 5.02 g/cm³", "Neighbours: Co has 4 O at 2.00 Å [CoO₄ tetrahedron]. Cr has 6 O at 2.01 Å [CrO₆ octahedron, angles 84 to 96°]. O has 1 Co at 2.00 Å and 3 Cr at 2.01 Å. The shortest Cr–Cr distance is 2.98 Å, Co–Cr 3.50 Å and Co–Co 3.65 Å.", "Formation energy: −2.106 eV per atom, from Co's fitted energy, Cr's fitted energy and O₂'s fitted energy.", "Magnetism: ferrimagnetic, with a net moment of 3.00 μB per formula unit (μ₀M = 0.466 T). Spins are parallel out to 2.98 Å, and opposed in all of the Co–Cr pairs at 3.50 Å and in none of the Co–Co pairs at 3.65 Å. The moments within atomic spheres, whose radii are about 0.4 of each atom's shortest bond and so grow with it, are Co −2.45, Cr 2.47, O −0.07 μB.", "This is the lowest state found from 11 collinear starts. On the structure relaxed from parallel spins, rougher runs with fewer k-points give the states these energies in meV per Co or Cr atom, by the share of pairs that are opposed: this order (none of Cr–Cr at 2.99 Å, all of Co–Cr at 3.51 Å and none of Co–Co at 3.66 Å), −45; half of Cr–Cr at 2.99 Å, 3/4 of Co–Cr at 3.51 Å and none of Co–Co at 3.66 Å, −40; 2/3 of Cr–Cr at 2.99 Å, half of Co–Cr at 3.51 Å and half of Co–Co at 3.66 Å, −32; parallel, 0. With each relaxed and with the full k-points, this state lies 46 meV per Co or Cr atom below parallel spins. The list leaves out further states, from −32 up.", "Occupations of the d shells' natural orbitals, out of 1 for each spin, with U = 3.32 eV on Co and 2.8 eV on Cr: Co, majority 1.00 × 2, 0.99 × 3 and minority 0.99 × 2, 0.11 × 3; Cr, majority 0.99 × 2, 0.98, 0.33 × 2 and minority 0.24 × 2, 0.09, 0.08 × 2.", "These electrons may settle in several states, and this is the lowest that a search found in this cell.", "Band gap (PBE+U): 2.38 eV, indirect, from a point near k = (0.7, 0.64, 0) to a point near k = (0.95, 0, 0). Both edges belong to the majority spin. The least direct gap within one spin is 2.41 eV, at a point near k = (0.95, 0, 0). Here k is in the reciprocal axes of the conventional cell."]}, "run_times": {"this_calculation": ["PBE+U single point, 18 runs: from 4 s (14 atoms, 4×4×4 k-mesh, light settings) to 43 s (14 atoms, 4×4×4 k-mesh, spin-polarised, light settings) on 4 vCPUs, summing to 5.2 min.", "PBE+U search for the lowest filling of the orbitals, 2 runs (14 atoms, 16 k-points, spin-polarised, light settings): 4 to 14 s each on 4 vCPUs (AMD EPYC).", "PBE+U relaxation, 2 runs (14 atoms, 4×4×4 k-mesh, spin-polarised): 26 s (4 steps) and 32 s (5 steps) on 4 vCPUs (AMD EPYC).", "PBE+U single point with band energies, 3 runs (14 atoms, 7×7×7 k-mesh, spin-polarised): from 17 s (bands at 21 k-points) to 29 s (bands at 34 k-points) on 4 vCPUs (AMD EPYC), summing to 73 s.", "Together these used 31 vCPU-minutes."]}}